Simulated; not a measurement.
{"formula": "MnRh3", "space_group": "Cmmm", "property": "altermagnetism and spin splitting", "method": {"name": "r²SCAN", "program": "dft", "known_error": "Its classing of a given order agreed with a second analysis for all 137 antiferromagnets in our tests, so it is as sure as the calculated order and structure."}, "notes": ["In the calculated order, spins are opposed in half of the Mn–Mn pairs at 2.71 Å. The real crystal's pattern can be another.", "The remaining notes are on the crystal's structure and ground state.", "A non-collinear magnetic order, of which none was calculated, may be lower.", "r²SCAN can give a metal moments that are too large, or that the real one lacks, and can choose the wrong order."], "caution": "The crystal's structure or ground state is in some doubt; see the notes after the results.", "values": {"is_altermagnet": false, "largest_spin_moment_within_a_sphere_μB": 3.79}, "structure": {"cell": {"a": 5.386, "b": 7.529, "c": 2.712}, "sites": [["Mn", "2a", 0, 0, 0], ["Rh", "2b", 0.5, 0, 0], ["Rh", "4f", 0.25, 0.25, 0.5]], "relaxed_in": "r²SCAN", "starting_structure": "a calculated one from the Alexandria database"}, "ground_state": {"method": "r²SCAN", "program": "dft", "energy_above_hull_meV_per_atom": 2, "magnetic_order": "antiferromagnetic"}, "notes_on_the_results": {"notes": ["It isn't an altermagnet, since a translation takes one spin's atoms to the other's, which makes the two spins' bands the same at every k-point. None of the orders that were searched is one.", "The remaining notes are on the crystal's structure and ground state.", "In its magnetic order, a distortion shifts atoms by up to 0.03 Å, which is averaged out in the structure that is given."]}}